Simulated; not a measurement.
{"material": "Sc2Pt", "space_group": "Pnma (62)", "method": "Plane-wave PAW DFT in our DFT code, on a perfect, fully ordered crystal, which may really be disordered, or stable only at another pressure or temperature. The main method, r²SCAN, relaxed it at 0 K within its space group, and searched its primitive cell for a lower electronic or magnetic state. Its Fermi surface is in r²SCAN, PBEsol, LAK (the meta-GGA of Lebeda, Aschebrock and Kümmel), HSE06 and r²SCAN with spin–orbit coupling, all from that structure and any moments, with no further search. Spin–orbit coupling is left out unless it's named. The interpolated bands were cut into sheets at a row of energies, for a thermal mean at 295 K, and Chambers's formula was summed over the electrons' semiclassical orbits on them, without magnetic breakdown. Except in any section on phonons, the scattering isn't calculated. Every state is assumed to have either the same mean free path λ or the same relaxation time, whose size then cancels from the weak-field Hall coefficient. In r²SCAN, PBEsol, LAK, HSE06 and r²SCAN with spin–orbit coupling the sheets are the program's coarser ones, since the run with the usual ones failed. The Hall tensors for assumed scattering in r²SCAN, PBEsol, LAK, HSE06 and r²SCAN with spin–orbit coupling, at 295 K, and any bands' parts of them, come instead from further runs, in which our own code summed the weak-field limit of Chambers's formula over the sheets' triangles, with no orbits. Those sheets were cut at the usual accuracy.", "definitions": "The Hall tensor R is that of E = (R B) × J, and is negative for electrons. Its mean is a third of its trace. The Hall density is 1/|eR|, from that mean, and counts the carriers only for a single round pocket. ρλ is the resistivity times an equal path, and its mean is that of the mean conductivity. The Hall mobility is the size of the mean R over the mean resistivity, so in an anisotropic metal it mixes directions. It's left out where the anisotropy is extreme, or puts it above the mobility for every choice of axes. The ballistic conductance is per area of the named plane. x lies along a, y in the plane of a and b, and z at right angles to both.", "tests": "Our tests, as shares of a Hall tensor's largest component (or of 0.5e-10 m³/C, if that is more), for assumed scattering: in the main method, finer meshes and sheets moved about 4,000 metals' tensors at 0 K by a median 0.3%, about one in 100 by over 10%, and the worst by 56%. Our own sum over the triangles stands in for the orbits where the usual sheets failed, where ρλ differs over tenfold between directions, or where the tensors at 0 and 295 K lie very far apart. In PBEsol, VASP with BoltzTraP2 repeated 131 cells of up to 8 atoms within a median 2.5% for equal paths and 5% for equal times, though a tenth were over about 20% off, and the worst 73%. The finer settings moved the mean transverse magnetoresistance at 100 T nm by a median 0.3% of itself and up to 20%, where it's over 0.001%. HSE06's k-mesh is twice as coarse as the others', and neither it nor the phonons' meshes were tested.", "lab_check": "Our Hall coefficients missed their lab check, which was fixed beforehand for equal paths. In 15 nonmagnetic compounds at room temperature, two of them silicides and none an aluminide, the main method's differed from the measured ones by a median 59%, with one sign wrong, and 5 of 14 elements' signs were wrong too. For equal times the compounds' differed by 57%, with no sign wrong. With the phonons' own scattering they differed by 39%, with no sign wrong, in the 14 that gave a value. Most of the measurements are of films or were read off figures, and three doubtful ones were left out. Other studies of three of our worst misses, which we looked for only afterwards, differ from those used by up to tenfold and lie nearer to ours, so these figures may overstate our errors up to twofold.", "series": ["The Pt–Sc system: Hall coefficients", "Crystals in Pnma with 4 Pt and 4+4 X in the primitive cell: Hall coefficients"], "doubts": ["Some of these results are doubtful; see the notes after them."], "with_the_phonons'_scattering": "Its phonons weren't calculated, so its stability is unchecked too.", "Hall_coefficient_at_295_K_for_assumed_scattering_1e-10_m3_C": {"r²SCAN": {"equal_mean_free_paths": {"field along a": -2.34, "field along b": 0.652, "field along c": 2.89, "mean": 0.402}, "equal_relaxation_times": {"field along a": -5.23, "field along b": 6.02, "field along c": 0.717, "mean": 0.501}}, "PBEsol": {"equal_mean_free_paths": {"field along a": -2.08, "field along b": 1.35, "field along c": 2.53, "mean": 0.6}, "equal_relaxation_times": {"field along a": -4.33, "field along b": 5.25, "field along c": 0.511, "mean": 0.478}}, "LAK": {"equal_mean_free_paths": {"field along a": -1.95, "field along b": 1.44, "field along c": 2.25, "mean": 0.582}, "equal_relaxation_times": {"field along a": -5.16, "field along b": 8.19, "field along c": -0.395, "mean": 0.879}}, "HSE06": {"equal_mean_free_paths": {"field along a": -0.269, "field along b": 0.781, "field along c": 1.86, "mean": 0.79}, "equal_relaxation_times": {"field along a": -3.38, "field along b": 8.01, "field along c": -1.06, "mean": 1.19}}, "r²SCAN with spin–orbit coupling": {"equal_mean_free_paths": {"field along a": -4.66, "field along b": -5.69, "field along c": 5.57, "mean": -1.59}, "equal_relaxation_times": {"field along a": -3.17, "field along b": -1.45, "field along c": 5.36, "mean": 0.245}}}, "its_mean_for_equal_paths": {"sign": "The methods disagree on its sign.", "range_across_methods_1e-10_m3_C": 2.38, "as_percent_of_their_mean_size": 300.0, "equal_times_give_the_opposite_sign_in": ["r²SCAN with spin–orbit coupling"]}, "from_that_mean": {"r²SCAN": {"sign": "as of holes", "Hall_density_1e22_per_cm3": 15.5, "Hall_density_per_atom": 3.16, "Hall_mobility_for_each_nm_of_path_cm2_V_s": 0.189}, "PBEsol": {"sign": "as of holes", "Hall_density_1e22_per_cm3": 10.4, "Hall_density_per_atom": 2.12, "Hall_mobility_for_each_nm_of_path_cm2_V_s": 0.29}, "LAK": {"sign": "as of holes", "Hall_density_1e22_per_cm3": 10.7, "Hall_density_per_atom": 2.18, "Hall_mobility_for_each_nm_of_path_cm2_V_s": 0.261}, "HSE06": {"sign": "as of holes", "Hall_density_1e22_per_cm3": 7.9, "Hall_density_per_atom": 1.61, "Hall_mobility_for_each_nm_of_path_cm2_V_s": 0.342}}, "by_band_in_r²SCAN_for_equal_paths": {"about": "The bands near the Fermi level, upwards in energy, but for those with next to no part. Two that a screw axis sticks together on a face of the zone count as one.", "bands": [{"percent_of_the_conductivity": 2.0, "part_of_the_mean_Hall_coefficient_1e-10_m3_C": 0.663}, {"percent_of_the_conductivity": 46.3, "part_of_the_mean_Hall_coefficient_1e-10_m3_C": 3.87}, {"percent_of_the_conductivity": 51.7, "part_of_the_mean_Hall_coefficient_1e-10_m3_C": -4.13}]}, "magnetoresistance": {"about": "The rise of the resistivity in a field, in % and to no finer than 0.001, for equal paths. It depends only on the field times the path. A mean is over fields and currents along x, y and z. These values have no lab check.", "transverse_mean": {"r²SCAN": {"100 T nm": 2.7, "1000 T nm": 60.0}, "PBEsol": {"100 T nm": 2.5, "1000 T nm": 56.0}, "LAK": {"100 T nm": 3.1, "1000 T nm": 70.0}, "HSE06": {"100 T nm": 3.2, "1000 T nm": 77.0}, "r²SCAN with spin–orbit coupling": {"100 T nm": 2.2, "1000 T nm": 61.0}}, "longitudinal_mean": {"r²SCAN": {"100 T nm": 1.0, "1000 T nm": 17.0}, "PBEsol": {"100 T nm": 0.97, "1000 T nm": 17.0}, "LAK": {"100 T nm": 1.3, "1000 T nm": 20.0}, "HSE06": {"100 T nm": 1.5, "1000 T nm": 25.0}, "r²SCAN with spin–orbit coupling": {"100 T nm": 0.65, "1000 T nm": 13.0}}, "in_r²SCAN_at_100_T_nm": {"field along x": {"current along x": 1.6, "current along y": 2.2, "current along z": 4.0}, "field along y": {"current along x": 3.1, "current along y": 0.58, "current along z": 2.6}, "field along z": {"current along x": 2.9, "current along y": 1.4, "current along z": 0.85}}}, "Fermi_surface": {"r²SCAN": {"rho_lambda_1e-16_ohm_m2": {"along a": 34.8, "along b": 16.4, "along c": 19.5, "mean": 21.3}, "mean_speed_1e5_m_s": 2.05, "ballistic_conductance_1e15_S_m2": {"(001)": 0.371, "(100)": 0.251, "(010)": 0.418, "(110)": 0.377, "(101)": 0.311, "(011)": 0.402, "(111)": 0.372}}, "PBEsol": {"rho_lambda_1e-16_ohm_m2": {"along a": 33.0, "along b": 15.5, "along c": 19.9, "mean": 20.7}, "mean_speed_1e5_m_s": 1.96, "ballistic_conductance_1e15_S_m2": {"(001)": 0.371, "(100)": 0.266, "(010)": 0.436, "(110)": 0.394, "(101)": 0.314, "(011)": 0.418, "(111)": 0.387}}, "LAK": {"rho_lambda_1e-16_ohm_m2": {"along a": 37.1, "along b": 18.2, "along c": 18.9, "mean": 22.3}, "mean_speed_1e5_m_s": 2.05, "ballistic_conductance_1e15_S_m2": {"(001)": 0.374, "(100)": 0.237, "(010)": 0.386, "(110)": 0.348, "(101)": 0.306, "(011)": 0.376, "(111)": 0.347}}, "HSE06": {"rho_lambda_1e-16_ohm_m2": {"along a": 38.2, "along b": 19.3, "along c": 19.3, "mean": 23.1}, "mean_speed_1e5_m_s": 2.38, "ballistic_conductance_1e15_S_m2": {"(001)": 0.365, "(100)": 0.235, "(010)": 0.367, "(110)": 0.332, "(101)": 0.295, "(011)": 0.36, "(111)": 0.333}}, "r²SCAN with spin–orbit coupling": {"rho_lambda_1e-16_ohm_m2": {"along a": 36.7, "along b": 20.8, "along c": 28.1, "mean": 27.0}, "mean_speed_1e5_m_s": 1.53, "ballistic_conductance_1e15_S_m2": {"(001)": 0.266, "(100)": 0.221, "(010)": 0.324, "(110)": 0.301, "(101)": 0.247, "(011)": 0.312, "(111)": 0.296}}}, "at_0_K": {"Hall_coefficient_1e-10_m3_C": {"r²SCAN": {"equal_mean_free_paths": {"field along a": -4.0, "field along b": -0.923, "field along c": 5.77, "mean": 0.282}, "equal_relaxation_times": {"field along a": -7.05, "field along b": 3.26, "field along c": 1.77, "mean": -0.672}}}, "largest_change_of_a_component_with_finer_meshes_and_sheets_in_r²SCAN": {"equal_mean_free_paths": {"1e-10_m3_C": 0.012, "percent_of_the_largest_component": 0.2}, "equal_relaxation_times": {"1e-10_m3_C": 0.036, "percent_of_the_largest_component": 0.5}}}, "copper_calculated_likewise": {"Hall_coefficient_at_295_K_1e-10_m3_C": {"with_the_phonons'_scattering": {"r²SCAN": -0.399, "PBEsol": -0.389, "RPBE": -0.477}, "equal_mean_free_paths": {"r²SCAN": -0.357, "PBEsol": -0.358, "LAK": -0.35, "HSE06": -0.375}, "equal_relaxation_times": {"r²SCAN": -0.452, "PBEsol": -0.453, "LAK": -0.444, "HSE06": -0.472}}, "transverse_magnetoresistance_at_100_T_nm_percent": {"r²SCAN": 0.027, "PBEsol": 0.027, "LAK": 0.027, "HSE06": 0.028}}, "structure_in_r²SCAN": {"conventional_cell": {"lengths_A": [6.6033, 4.5006, 8.2184], "angles_deg": [90.0, 90.0, 90.0]}, "primitive_vectors_A": [[6.6033, 0.0, 0.0], [0.0, 4.5006, 0.0], [0.0, 0.0, 8.2184]], "fractional_sites": [["Sc", 0.0121, 0.25, 0.1725], ["Sc", 0.4879, 0.75, 0.6725], ["Sc", 0.9879, 0.75, 0.8275], ["Sc", 0.5121, 0.25, 0.3275], ["Sc", 0.1476, 0.25, 0.5776], ["Sc", 0.3524, 0.75, 0.0776], ["Sc", 0.8524, 0.75, 0.4224], ["Sc", 0.6476, 0.25, 0.9224], ["Pt", 0.2415, 0.25, 0.9031], ["Pt", 0.2585, 0.75, 0.4031], ["Pt", 0.7585, 0.75, 0.0969], ["Pt", 0.7415, 0.25, 0.5969]]}, "notes_on_the_results": {"doubts": ["In HSE06 the program warned of a possible lower state, with a gap or unpaired spins, though true metals can get that warning too. None was searched for.", "In r²SCAN its bands' parts of the mean Hall coefficient for equal paths nearly cancel, so unequal scattering could change even its sign.", "In r²SCAN its ρλ differs 2.1-fold between directions, so a polycrystal's Hall coefficient can lie far from this mean."]}, "run_times": ["r²SCAN relaxation of the crystal, with a search for lower electronic states, in our DFT code (12 atoms): 563 s on 32 vCPUs (Intel Xeon).", "r²SCAN Fermi sheets at 295 K, with their orbits in a magnetic field, in our DFT code, in which at least one calculation stopped for want of memory: 181 s on 16 vCPUs (AMD EPYC).", "r²SCAN Fermi sheets at 295 K, with their orbits in a magnetic field, in our DFT code (12 atoms): 134 s on 16 vCPUs (AMD EPYC 9755).", "r²SCAN Fermi sheets at 0 K, with their orbits in a magnetic field, in our DFT code, 2 runs (12 atoms): 71 to 114 s each on 16 vCPUs (AMD EPYC, AMD EPYC 9755).", "PBEsol Fermi sheets at 295 K, with their orbits in a magnetic field, in our DFT code, in which at least one calculation stopped for want of memory: 196 s on 16 vCPUs (Intel Xeon).", "PBEsol Fermi sheets at 295 K, with their orbits in a magnetic field, in our DFT code (12 atoms): 138 s on 16 vCPUs (Intel Xeon).", "LAK Fermi sheets at 295 K, with their orbits in a magnetic field, in our DFT code, in which at least one calculation stopped for want of memory: 225 s on 16 vCPUs (Intel Xeon).", "LAK Fermi sheets at 295 K, with their orbits in a magnetic field, in our DFT code (12 atoms): 108 s on 16 vCPUs (AMD EPYC).", "HSE06 Fermi sheets at 295 K, with their orbits in a magnetic field, in our DFT code, in which at least one calculation stopped for want of memory: 355 s on 16 vCPUs (Intel Xeon).", "HSE06 Fermi sheets at 295 K, with their orbits in a magnetic field, in our DFT code (12 atoms): 84 s on 16 vCPUs (Intel Xeon).", "r²SCAN with spin–orbit coupling Fermi sheets at 295 K, with their orbits in a magnetic field, in our DFT code, in which at least one calculation stopped for want of memory: 235 s on 16 vCPUs (AMD EPYC).", "r²SCAN with spin–orbit coupling Fermi sheets at 295 K, with their orbits in a magnetic field, in our DFT code (12 atoms): 259 s on 16 vCPUs (Intel Xeon).", "r²SCAN Fermi sheets at 295 K, for the sum over their triangles, in our DFT code (12 atoms): 513 s on 16 vCPUs (Intel Xeon).", "PBEsol Fermi sheets at 295 K, for the sum over their triangles, in our DFT code (12 atoms): 197 s on 16 vCPUs (AMD EPYC).", "LAK Fermi sheets at 295 K, for the sum over their triangles, in our DFT code (12 atoms): 625 s on 16 vCPUs (Intel Xeon).", "HSE06 Fermi sheets at 295 K, for the sum over their triangles, in our DFT code (12 atoms): 1,925 s on 16 vCPUs (Intel Xeon Platinum 8488C).", "r²SCAN with spin–orbit coupling Fermi sheets at 295 K, for the sum over their triangles, in our DFT code (12 atoms): 663 s on 16 vCPUs (AMD EPYC)."]}